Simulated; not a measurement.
{"formula": "Bi2S3", "space_group": "Pnma", "property": "the optical frequencies, with the atoms that move in each", "method": {"name": "lattice dynamics at Γ, starting from the crystal as relaxed in BEEF-vdW", "program": "VASP 6.6.1", "run_in": "BEEF-vdW", "as_run": ["VASP calculated the vibrations at Γ from displacements in BEEF-vdW, for the relaxed crystal."], "in_general": "The harmonic frequencies at the zone centre of the primitive cell are calculated in the ground state's own method and magnetic order, for a metal or an insulator. They leave out the longitudinal shift, anharmonicity and the rest of the zone, so they can't show that a crystal is stable. Against 15 or more crystals' measurements, r²SCAN's and HSE06's highest frequency was typically 2 or 3% off, more if soft. Our DFT code gives the force constants, or VASP the forces on displaced atoms, from which our own scripts take them. The scripts impose the crystal's symmetry and the acoustic sum rule, and find the modes."}, "notes": ["VASP calculated the vibrations at Γ from displacements in BEEF-vdW, for the relaxed crystal."], "caution": "Some of these results are doubtful; see the notes after them.", "structure": {"cell": {"a": 11.923, "b": 4.049, "c": 11.331}, "sites": [["Bi", "4c", 0.0218, 0.25, 0.1723], ["Bi", "4c", 0.3476, 0.25, 0.9654], ["S", "4c", 0.0478, 0.25, 0.6291], ["S", "4c", 0.2088, 0.25, 0.3095], ["S", "4c", 0.3785, 0.25, 0.5553]], "relaxed_in": "BEEF-vdW", "starting_structure": "a measured one from the Crystallography Open Database"}, "values": {"lowest_optical_vibration_at_Γ_in_cm⁻¹": 6, "highest_vibration_at_Γ_without_the_longitudinal_shift_in_cm⁻¹": 289}, "notes_on_the_results": {"notes": ["Optical vibrations at Γ in cm⁻¹, each with the element that has the largest share of its kinetic energy: 6 (83% Bi), 26 (91% Bi), 30 (92% Bi), 30 (97% Bi), 33 (97% Bi), 35 (83% Bi), 38 (95% Bi), 41 (95% Bi), 42 (95% Bi), 45 (88% Bi), 45 (95% Bi), 46 (95% Bi), 50 (86% Bi), 56 (92% Bi), 68 (75% Bi), 70 (72% Bi), 71 (87% Bi), 72 (90% Bi), 80 (91% Bi), 92 (93% Bi), 93 (82% S), 95 (91% Bi), 101 (85% S), 108 (69% S), 119 (82% S), 157 (99% S), 160 (98% S), 160 (99% S), 162 (99% S), 169 (95% S), 173 (97% S), 180 (88% S), 182 (84% S), 188 (96% S), 190 (95% S), 191 (96% S), 194 (95% S), 200 (98% S), 200 (98% S), 210 (98% S), 212 (98% S), 214 (91% S), 217 (89% S), 220 (93% S), 228 (92% S), 229 (98% S), 232 (93% S), 235 (90% S), 247 (93% S), 255 (97% S), 262 (92% S), 262 (95% S), 267 (90% S), 267 (93% S), 271 (92% S), 278 (91% S), 289 (89% S). In a polar crystal these are the transverse frequencies.", "The lowest frequency is too near zero to tell whether the crystal would distort, since for such a vibration a real one under 20 cm⁻¹ can't be told from an imaginary one.", "Each element's frequency in cm⁻¹, if one of its atoms moved in every primitive cell, all in step, with the other atoms held, as a root mean square over sites and directions: Bi 83 and S 203. The root mean square of all the frequencies at Γ, with the three acoustic ones as zero, is 166 cm⁻¹."], "on_the_method": {"caveats": ["The lowest frequency is too near zero to tell whether the crystal would distort, since for such a vibration a real one under 20 cm⁻¹ can't be told from an imaginary one."]}}, "run_times": {"this_calculation": ["VASP, BEEF-vdW forces in one displaced cell for Γ phonons, 40 runs (20 atoms): from 4.6 min (40 k-points) to 31 min (162 k-points) on 16 vCPUs, summing to 9.1 h."]}}